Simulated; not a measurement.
{"formula": "MnTeO4", "space_group": "P2_1/c", "property": "band gap", "method": {"name": "HSE06, without phonons or spin–orbit coupling, but for the values that name the coupling", "program": "dft", "known_error": "In our tests on eight chalcogenides of divalent manganese, HSE06 missed the measured gap by 0.3 eV on average, and was about 1 eV too narrow in the one oxide."}, "notes": ["Whether the gap is direct is judged in the zone of the magnetic cell, which is twice as large as the crystal's primitive cell and folds its bands.", "That is with the moments along c, and is only an estimate, since a magnet's band edges may be other states in the two methods.", "The remaining notes are on the crystal's structure and ground state.", "r²SCAN+U can choose the wrong magnetic order, or give one to a crystal that really has none."], "caution": "The crystal's structure or ground state is in some doubt; see the notes after the results.", "values": {"band_gap_eV": 1.51, "gap_type": "direct", "least_direct_gap_eV": 1.51, "band_gap_with_spin_orbit_eV": 1.52, "sizes_of_the_largest_moments_within_atomic_spheres_μB": {"Mn": 4.23}}, "structure": {"cell": {"a": 5.724, "b": 4.765, "c": 5.584, "beta": 110.88}, "sites": [["Mn", "2a", 0, 0, 0], ["Te", "2d", 0.5, 0, 0.5], ["O", "4e", 0.1863, 0.1706, 0.3762], ["O", "4e", 0.3619, 0.7283, 0.6836]], "relaxed_in": "r²SCAN+U (U = 1.7 eV on Mn)", "starting_structure": "a calculated one from the Alexandria database"}, "ground_state": {"method": "r²SCAN+U", "program": "dft", "energy_above_hull_meV_per_atom": 26, "band_gap_eV": 0.72, "band_gap_with_spin_orbit_eV": 0.73, "magnetic_order": "antiferromagnetic"}, "notes_on_the_results": {"notes": ["The gap with spin–orbit coupling is HSE06's, plus the 0.01 eV that the coupling adds to the gap in r²SCAN+U on this structure.", "The remaining notes are on the crystal's structure and ground state.", "Learned potentials relaxed some other structures of this formula and put them higher, and DFT didn't calculate them, so one may still be lower."]}, "run_times": {"this_property": ["HSE06 single point with band energies (24 atoms, 24 k-points, bands at 5 k-points, spin-polarised): 61 s on 16 vCPUs (AMD EPYC)."]}}